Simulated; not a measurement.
{"formula": "BaSrMgSn", "space_group": "F-43m", "property": "optical response and colour of a metal", "method": {"name": "r²SCAN", "program": "dft", "known_error": "In our tests on 21 metals, its reflectance near 633 nm missed the measured one by 4 percentage points in the median, but by 19 to 28 in copper, TiN and AuAl₂, and in an earlier test by 38 in VN."}, "notes": ["The spectrum is that of independent particles, without local fields or spin–orbit coupling. The free electrons' damping isn't calculated, but taken as 0.1 eV. The transitions between bands are smeared by 0.1 eV, and their lifetimes, which would smooth peaks and dips, are left out.", "A reflectance is a flat surface's at normal incidence, and the colour is that of its mirror reflection in daylight. They and ε are means over polarisations. The film is free-standing and has that mean ε, and the sunlight is AM1.5G. The sphere is far smaller than the wavelength, and a value for a range is a mean over photon energy. The dip is the lowest clear local minimum from 390 to 750 nm, and its place is only rough.", "The lowest plasmon is taken as the first energy at which ε₁ rises through zero with an ε₂ under 2, or under 5 if that zero is sharp. The strongest peak of energy loss can lie far higher. Over 8 eV ε₁ often grazes zero, so the plasmon can be many eV wide, and another zero could have counted. Its energy hasn't been tested against measurement."], "structure": {"cell": {"a": 8.346}, "sites": [["Ba", "4a", 0, 0, 0], ["Sr", "4b", 0.5, 0.5, 0.5], ["Mg", "4c", 0.25, 0.25, 0.25], ["Sn", "4d", 0.75, 0.75, 0.75]], "relaxed_in": "r²SCAN", "starting_structure": "a calculated one from the Alexandria database"}, "values": {"unscreened_plasma_energy_of_free_electrons_eV": 2.1, "lowest_plasmon_eV": 9.97, "interband_onset_eV": null, "reflectance_percent": {"450 nm": 66, "550 nm": 57, "633 nm": 52, "650 nm": 52}, "permittivity_at_633_nm": {"ε1": 1.4, "ε2": 20}, "dip_in_reflectance": {"wavelength_nm": 740, "reflectance_percent": 46}, "interband_ε2": {"0.5 eV": 48, "0.75 eV": 22, "1 eV": 16, "1.25 eV": 24, "1.5 eV": 18, "2 eV": 20, "3 eV": 6.5, "5 eV": 3.7}, "colour_CIELAB": {"L*": 80, "a*": -3, "b*": -8, "C*": 8}, "sunlight_absorbed_by_an_opaque_piece_percent": 44, "daylight_through_a_10_nm_film_percent": 22, "absorption_of_a_small_sphere_in_water_um2_per_um3": {"400 to 700 nm": 19, "700 to 1350 nm": 6.9}, "mean_interband_ε2_from_800_to_2500_nm": 23}, "ground_state": {"method": "r²SCAN", "program": "dft", "energy_above_hull_meV_per_atom": 147, "magnetic_order": "none"}, "notes_on_the_results": {"notes": ["The mean ε₁ first rises through zero at 0.12 eV, but with an ε₂ of 219 that is too damped to count as a plasmon. The lowest zero that is sharp, or has little loss, is the plasmon at 9.97 eV.", "Up to 8 eV, the mean ε₂ of the transitions between bands has local peaks of 26 at 1.3 eV, 21 at 2.2 eV, 5.8 at 4.5 eV and 1.9 at 6.9 eV. It is already over 1 at 0.3 eV, the lowest energy that is looked at, so no onset is given. A clear window, in which it stays under 1 just above the plasmon, is looked for only where the plasmon lies under 5 eV.", "Between 0.5 and 5 eV, a small sphere of it in water absorbs with its most prominent peak at 3.41 eV, where its cross-section for each volume is 89 μm² per μm³ and ε is −3.1 + 4.1i. By 5 eV that cross-section has risen further, to 141. The sphere's plasmon needs ε₁ near −3.5 and a small ε₂."]}, "run_times": {"this_property": ["r²SCAN single point with independent-particle optics (4 atoms, 432 k-points, 72 bands, k·p interpolation between the k-points): 31 s on 4 vCPUs (AMD EPYC)."]}}